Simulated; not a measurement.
{"formula": "Sr3Pd2Sb4", "space_group": "C2/m", "property": "relaxed structure and formation energy", "method": {"name": "r²SCAN+rVV10", "program": "dft"}, "notes": ["A learned potential took the relaxation's first steps, and DFT finished it. No distortion of lower symmetry was looked for, except any that an order of spins or orbitals brings, so the crystal may be unstable against one.", "The values with spin–orbit coupling rest on a further run, with no atom moved. All the others leave it out.", "The hull is built from a list of measured and predicted phases of these elements, in the same method. Most of those were relaxed by a learned potential and then loosely by DFT, which in a few left the potential's cell as it was.", "In our tests the cohesive energies of 22 transition metals missed by 0.4 eV per atom on average, and a compound carries its elements' errors in proportion.", "The states at the Fermi level are averaged over about 0.1 eV.", "A label such as Sr1 counts that element's sites, in the structure's order.", "The formation energy is relative to fcc Sr (ferromagnetic in r²SCAN+rVV10, unlike the real metal; the moments lower that metal by about 8 meV per Sr atom), fcc Pd (ferromagnetic in r²SCAN+rVV10, unlike the real metal; the moments lower that metal by about 10 meV per Pd atom) and rhombohedral Sb."], "values": {"formation_energy_eV_per_atom": -0.92, "energy_above_hull_meV_per_atom": 56, "cohesive_energy_eV_per_atom": 3.8, "band_gap_eV": 0.0, "states_at_fermi_level_per_eV_per_atom": 0.45, "unenhanced_sommerfeld_coefficient_mJ_per_K2_per_mol_of_atoms": 1.06, "density_g_per_cm3": 6.55, "volume_Å3_per_atom": 27.12, "magnetic_order": "none", "formation_energy_with_spin_orbit_eV_per_atom": -0.919, "band_gap_with_spin_orbit_eV": 0.0, "states_at_fermi_level_with_spin_orbit_per_eV_per_atom": 0.45, "dimensions_of_bonding": 3, "is_polar": false, "nearest_neighbours_Å": {"Pd–Sb": 2.71, "Sr–Pd": 3.12, "Sr–Sb": 3.38}, "neighbours": {"Sr1": "8 Sb (4 at 3.38, 2 at 3.45 and 2 at 3.72 Å) and 4 Sr at 4.09 Å", "Sr2": "4 Pd (1 at 3.12, 2 at 3.37 and 1 at 3.73 Å), 8 Sb at 3.38 to 3.73 Å and 3 Sr (1 at 3.97 and 2 at 4.09 Å)", "Pd": "4 Sb (2 at 2.71, 1 at 2.74 and 1 at 2.75 Å), 2 Pd at 3.08 Å and 4 Sr (1 at 3.12, 2 at 3.37 and 1 at 3.73 Å)", "Sb1": "3 Pd (2 at 2.71 and 1 at 2.74 Å), 1 Sb at 3.18 Å and 6 Sr at 3.38 to 3.73 Å", "Sb2": "1 Pd at 2.75 Å, 2 Sb at 3.11 Å and 6 Sr at 3.38 to 3.72 Å"}, "lowest_mixture_of_other_formulas": [{"formula": "SrPd2Sb2", "space_group": "P4/nmm", "share_of_atoms": 0.556, "formation_energy_eV_per_atom": -0.828, "structure_is_from": "the Materials Project"}, {"formula": "SrSb", "space_group": "P-62m", "share_of_atoms": 0.444, "formation_energy_eV_per_atom": -1.161, "structure_is_by_analogy": true}], "energy_above_that_mixture_meV_per_atom": 56}, "structure": {"cell": {"a": 11.882, "b": 4.703, "c": 8.979, "beta": 103.36}, "sites": [["Sr", "2a", 0, 0, 0], ["Sr", "4i", 0.3813, 0, 0.3036], ["Pd", "4i", 0.296, 0, 0.6073], ["Sb", "4i", 0.0901, 0, 0.3938], ["Sb", "4i", 0.2909, 0, 0.912]], "relaxed_in": "r²SCAN+rVV10", "before_relaxation": {"source": "a calculated one from the Alexandria database", "space_group": "C2/m", "cell": {"a": 12.012, "b": 4.747, "c": 9.088, "beta": 103.32}, "sites": [["Sr", "2a", 0, 0, 0], ["Sr", "4i", 0.3812, 0, 0.3031], ["Pd", "4i", 0.2952, 0, 0.6069], ["Sb", "4i", 0.0908, 0, 0.3929], ["Sb", "4i", 0.2916, 0, 0.9112]]}}, "notes_on_the_results": {"notes": ["Another structure of this formula, one from Alexandria in space group C2/m too but with its atoms arranged differently, lies 20 meV per atom below the crystal. That structure has a formation energy of −0.940 eV per atom and 28.4 Å³ per atom, and is listed with 9 atoms in its primitive cell. On its own mesh of k-points, that structure's gap is zero in r²SCAN+rVV10.", "No lower state came from starting with parallel or opposed spins."], "on_the_method": {"known_error": "On compounds with a large volume per atom in our tests, it missed measured formation enthalpies by 0.06 eV per atom and volumes by 1.7% on average. Its competing phases and elements may have used any of our builds. Put on one zero, their energies agreed within 0.13 meV per atom in nine of ten, but about one magnetic run in fifty ended in another state."}}, "run_times": {"relaxation_and_ground_state": ["The learned potential PET-MAD, first guess at the structure, which DFT may not use (9 atoms): 12 s on 4 vCPUs (Intel Xeon).", "r²SCAN+rVV10 single point, 3 runs (9 atoms): from 14 s (160 k-points, light settings) to 31 s (50 k-points, spin-polarised) on 4 vCPUs, summing to 66 s.", "r²SCAN+rVV10 single point, 9 runs: from 9 s (9 atoms, 432 k-points) to 23 s (18 atoms, 96 k-points, spin-polarised, light settings) on 16 vCPUs, summing to 2.2 min.", "r²SCAN+rVV10 relaxation (9 atoms, 180 k-points, 8 steps): 16 s on 16 vCPUs (AMD EPYC).", "r²SCAN+rVV10 single point with band energies (9 atoms, 200 k-points, bands at 282 k-points): 18 s on 16 vCPUs (AMD EPYC).", "r²SCAN+rVV10 single point with density of states (9 atoms, 100 k-points, 800-point k-mesh for the density of states): 14 s on 16 vCPUs (AMD EPYC).", "r²SCAN+rVV10+SOC single point with density of states (9 atoms, 100 k-points, 800-point k-mesh for the density of states): 31 s on 16 vCPUs (AMD EPYC).", "Together these used 62 vCPU-minutes."]}}